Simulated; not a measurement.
{"formula": "Cu4HfTe4", "space_group": "I-42m", "property": "Seebeck coefficient against doping and temperature", "of": {"carriers": "holes"}, "method": {"name": "Boltzmann equation at a constant relaxation time, on r²SCAN's bands with spin–orbit coupling and without rVV10", "program": "The DFT code and BoltzTraP2 26.3.1", "known_error": "In our only tests with gaps over 1 eV in r²SCAN, on three oxides and TiCoSb, whose gaps reach 2.2 eV, it fell short of all 14 measured coefficients, typically by a third."}, "notes": ["BoltzTraP2 interpolated the bands from 167 k-points that symmetry leaves distinct, and misses further points near the edges by about 2 meV.", "Each mass is that of one parabolic band with as many holes and the same conductivity or Seebeck coefficient.", "The values without an axis are for grains of all orientations side by side.", "While one sign of carrier conducts, the coefficient depends on how the relaxation time changes with energy, and not on its length. The second set of values has scattering in proportion to the density of states, which in doped crystals missed measurements by more, nearly always falling short, and sometimes had the wrong sign.", "Doping only moves the Fermi level in the static crystal's bands, which is crude at 10²¹ per cm³. Phonon drag and polarons are left out, and whether the crystal can be so doped or so heated isn't calculated.", "The remaining notes are on the crystal's structure and ground state.", "r²SCAN+rVV10 puts Cu's and Ag's filled d levels too high, so such a compound's gap is typically 0.6 to 1.1 eV too narrow, and can close."], "caution": "Some of these results are doubtful; see the notes after them.", "structure": {"cell": {"a": 5.973, "c": 12.214}, "sites": [["Cu", "4c", 0, 0.5, 0], ["Cu", "4e", 0, 0, 0.2327], ["Hf", "2a", 0, 0, 0], ["Te", "8i", 0.2357, 0.2357, 0.3721]], "relaxed_in": "r²SCAN+rVV10", "starting_structure": "a calculated one from the Alexandria database"}, "values": {"net_doping_per_cm3": [1e+18, 1e+19, 1e+20, 1e+21], "seebeck_coefficient_microvolt_per_K": {"300 K": [500, 310, 160, 69], "600 K": [651, 454, 269, 127], "900 K": [718, 531, 338, 167]}, "seebeck_coefficient_with_scattering_by_density_of_states_microvolt_per_K": {"300 K": [388, 200, 70, 23], "600 K": [525, 330, 156, 53], "900 K": [603, 413, 225, 85]}, "seebeck_coefficient_by_axis_microvolt_per_K": {"a": {"300 K": [495, 306, 159, 66], "600 K": [647, 450, 266, 125], "900 K": [717, 527, 334, 165]}, "c": {"300 K": [511, 320, 164, 74], "600 K": [660, 463, 278, 133], "900 K": [722, 540, 346, 173]}}, "conductivity_over_relaxation_time_1e18_per_ohm_m_s": {"300 K": [0.031, 0.3, 2.7, 22], "600 K": [0.025, 0.25, 2.4, 21], "900 K": [0.023, 0.22, 2.2, 20]}, "conductivity_over_relaxation_time_by_axis_1e18_per_ohm_m_s": {"a": {"300 K": [0.034, 0.33, 2.9, 23], "600 K": [0.027, 0.27, 2.6, 22], "900 K": [0.024, 0.23, 2.3, 20]}, "c": {"300 K": [0.025, 0.24, 2.3, 21], "600 K": [0.022, 0.22, 2.1, 20], "900 K": [0.021, 0.2, 2.0, 19]}}, "undoped_seebeck_coefficient_microvolt_per_K": {"900 K": 7}, "undoped_seebeck_coefficient_with_scattering_by_density_of_states_microvolt_per_K": {"900 K": 132}, "undoped_seebeck_coefficient_by_axis_microvolt_per_K": {"a": {"900 K": 125}, "c": {"900 K": -183}}, "undoped_conductivity_over_relaxation_time_1e18_per_ohm_m_s": {"900 K": 0.0033}, "undoped_conductivity_over_relaxation_time_by_axis_1e18_per_ohm_m_s": {"a": {"900 K": 0.003}, "c": {"900 K": 0.0038}}, "undoped_carriers_of_each_sign_per_cm3": {"900 K": 7.4e+16}, "fermi_level_below_the_valence_band_top_eV": {"300 K": [-0.08, -0.01, 0.07, 0.22], "600 K": [-0.23, -0.11, 0.02, 0.2], "900 K": [-0.42, -0.24, -0.06, 0.16]}, "conductivity_mass_in_electron_masses": {"300 K": [0.92, 0.95, 1.1, 1.3], "600 K": [1.1, 1.1, 1.2, 1.3], "900 K": [1.3, 1.3, 1.3, 1.4]}, "seebeck_mass_in_electron_masses": {"300 K": [1.0, 1.1, 1.5, 2.4], "600 K": [1.7, 1.7, 1.8, 2.4], "900 K": [2.1, 2.1, 2.1, 2.4]}, "highest_power_factor_over_relaxation_time_1e10_W_per_m_K2_s": {"300 K": 10, "600 K": 35, "900 K": 56}, "doping_at_that_power_factor_per_cm3": {"300 K": 1e+21, "600 K": 1e+21, "900 K": 1e+21}, "seebeck_coefficient_at_that_power_factor_microvolt_per_K": {"300 K": 69, "600 K": 127, "900 K": 167}, "with_a_coefficient_of_at_least_100_microvolt_per_K": {"highest_power_factor_over_relaxation_time_1e10_W_per_m_K2_s": {"300 K": 9.0}, "doping_at_that_power_factor_per_cm3": {"300 K": 4e+20}, "seebeck_coefficient_at_that_power_factor_microvolt_per_K": {"300 K": 100}}, "gap_of_these_bands_eV": 1.3}, "ground_state": {"method": "r²SCAN+rVV10", "program": "dft", "energy_above_hull_meV_per_atom": 54, "magnetic_order": "none"}, "notes_on_the_results": {"notes": ["The undoped crystal's own electrons and holes change the coefficient by 10 μV/K or more up to 10¹⁸ per cm³ at 900 K, and the second set's often at heavier doping and lower temperature too. Those values hang on the gap, and on giving electrons and holes the same relaxation time. r²SCAN usually makes a gap too narrow. HSE06 gives these bands a gap of 1.88 eV.", "The bands have a gap of 1.30 eV, against a gap of 1.39 eV without spin–orbit coupling.", "Within 0.3 eV of their top, the valence bands have maxima at Γ (one valley), at Γ (one valley, 0.10 eV lower) and at a point near k = (0.43, 0.43, 0) (4 valleys, in one spin–orbit branch, 0.25 eV lower). Here k is in the reciprocal axes of the conventional cell. Valleys with a barrier of under 15 meV between them count as one. Where the coupling parts the spins, a valley that is named for a point may lie beside it.", "The undoped values hang on the gap, and the coefficient above all on the assumption that electrons and holes have the same relaxation time. At 900 K they hold only for a perfect crystal, since a real one's defects can outnumber so few carriers. At 300 and 600 K the gap is too wide for the sums to give them.", "The highest power factor is sought among the dopings of 10¹⁷ to 10²¹ per cm³ that give the coefficient the carriers' own sign, and leave the Fermi level within 0.5 eV of the gap. At 300, 600 and 900 K it is still rising at one of those limits. At 300 K its coefficient is under 100 μV/K in size, so the carriers' own conduction of heat would leave a poor thermoelectric."]}, "run_times": {"this_property": ["r²SCAN single point, 2 runs (9 atoms): 8 s (75 k-points) and 18 s (200 k-points) on 4 vCPUs (AMD EPYC).", "r²SCAN single point with band energies, 3 runs (9 atoms, 75 k-points): from 11 s (bands at 6 k-points) to 26 s (bands at 49 k-points) on 4 vCPUs (AMD EPYC), summing to 54 s.", "r²SCAN+SOC single point with band energies, 3 runs (9 atoms, 75 k-points): from 21 s (bands at 27 k-points) to 50 s (bands at 109 k-points) on 16 vCPUs (AMD EPYC), summing to 1.7 min.", "BoltzTraP2, band interpolation and Boltzmann transport (9 atoms, 18 bands, 167 irreducible k-points): 6 s on 4 vCPUs (AMD EPYC).", "BoltzTraP2, band interpolation and search for valleys (9 atoms, 18 bands, 167 irreducible k-points): 3 s on 4 vCPUs (AMD EPYC).", "Together these used 33 vCPU-minutes."]}}